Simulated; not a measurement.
{"material": "amorphous SiO₂/largely crystalline HfO₂ with an oxide layer of 75% Pb and 25% Sm", "family": "dipole layers between amorphous silica and largely crystalline hafnia", "design": {"dopant": "Pb", "codopant": "Sm", "share": 25}, "added_cations_1e14_per_cm2": {"Pb": 5.44, "Sm": 1.81}, "method": "Learned potentials made this structure. NEP89 quenched the two films, and PET-MAD relaxed them, and then, with every mass set to 25 u, melted the middle of the stack at 5000 K, held it at 3200 K for 4.5 ps, cooled it to 1400 K in 9 ps and then to 100 K, and relaxed it. r²SCAN in our DFT code at 500 eV (PAW, Γ point, dipole correction) then relaxed it for up to 12 steps, towards 0.12 eV/Å. Atoms tagged 0 stayed where the potentials put them, and those tagged 2 moved as one body. The undoped stacks' and crystalline oxides' values were calculated beforehand in our DFT code, with the same PAW files. A threshold shift is the vacuum step of a blank, which is the same stack with a layer of HfO₂, less this stack's. The learned potential is poor for open 4f shells, so it melted Y in place of Sm, and only the DFT relaxation tells the two apart. There Sm is trivalent, with its 4f electrons held in the core, so their levels are left out of the gap.", "check_against_measurements": "This method missed its check: for six elements, differences between mean shifts were 0.32 V off, where 0.25 was allowed and predicting no change gives 0.44. That supports a large change's direction, and not its size. The other quantities are unchecked. No measured shift was compared for Pb. No measured shift was compared for Sm.", "limits": "There is no silicon channel, gate metal or fixed charge, and the layer was put at the interface by hand. The potentials have no explicit long-range electrostatics. PET-MAD's energies favour large dipoles more than r²SCAN's do, so it probably exaggerates differences between layers. The slab's free faces can set its gap. The melt's height is fixed by an assumed volume for each oxide, which the added thickness mostly repeats.", "note": "This is one small glass. Its step scatters from glass to glass by 0.6 to 1.2 V, depending on the layer, so only the mean of many is a prediction. A state's shares are as our DFT code divides it among the atoms, and another division would give other shares.", "caution": "Some of these results are doubtful; see the notes after them.", "zero_of_the_shifts": "The blank only adds HfO₂ to HfO₂, which should shift nothing, yet its vacuum step lies 0.26 ± 0.05 V from that of the stack with no layer, for an unknown cause. So the zero of these shifts is unsure by about that much, and those from the blank were mostly more negative than the measured ones.", "threshold_shift_of_all_cells_V": {"mean": -0.701, "standard_error": 0.072, "cells": 126, "mean_from_the_stack_with_no_layer": -0.436}, "r2SCAN": {"vacuum_step_hafnia_less_silica_eV": -0.413, "slab_gap_eV": 3.555, "highest_filled_state_shares": {"O": 0.95, "Si": 0.0, "Hf": 0.04, "Pb": 0.02, "Sm": 0.0}, "lowest_empty_state_shares": {"O": 0.42, "Si": 0.01, "Hf": 0.04, "Pb": 0.5, "Sm": 0.03}, "threshold_shift_V": -1.289, "largest_force_left_eV_per_angstrom": 0.077, "dopants": {"Pb": {"effective_coordination_number": 3.44, "oxygen_bond_angstrom": 2.372, "share_of_its_oxygens_on_Si": 0.31, "share_of_its_oxygens_on_Hf": 0.62}, "Sm": {"effective_coordination_number": 5.4, "oxygen_bond_angstrom": 2.342, "share_of_its_oxygens_on_Si": 0.08, "share_of_its_oxygens_on_Hf": 0.83}}, "Si_O_Si_bridges": 45, "oxygens_on_one_Si": 6, "O_O_bonds": 0}, "structure_from_the_learned_potentials": {"cell_angstrom": [10.5, 10.5, 29.0], "elements": "O O O O O Si Si Si Si O Si Si O O O O O O O O Si Si O O Si Si O O O O Si O O Si Si O O Si O O Si Si Si Si O Si O O O O O O Si Si O O O Si O O O O O Si O O O O O Si O O Hf O Hf Hf Hf Hf O O O O O O O O O O O Hf O O O O O O O O O O O O O O Hf Hf Hf O O O O O Hf Hf Hf O O O O O Hf Hf Hf Hf Hf Hf O Hf O Hf Hf O O O O O Hf Hf O O Hf O O O Pb O O Pb Pb Sm O Pb Sm O Pb O O O Pb O O", "tags": "01101001111001001110010101100011110000111111101110000111000000000011100122111121112121122122212112121221121221212121121212212222112211112122211211111111111111111", "positions_angstrom": [[1.5, 6.109, 8.352], [10.33, 1.739, 11.242], [0.49, 9.849, 11.443], [9.453, 1.032, 5.025], [10.359, 7.469, 12.353], [4.208, 8.184, 6.03], [9.647, 2.476, 5.82], [9.244, 6.334, 12.715], [0.807, 8.284, 11.32], [3.83, 9.331, 10.281], [7.258, 4.132, 9.308], [3.072, 6.487, 8.219], [7.533, 4.379, 7.722], [9.772, 4.982, 11.926], [8.498, 3.562, 5.407], [2.8, 2.696, 7.344], [2.062, 1.469, 9.584], [0.855, 3.788, 10.186], [5.2, 7.391, 11.524], [9.347, 2.106, 7.383], [7.524, 4.675, 6.135], [9.9, 4.506, 10.38], [7.769, 8.031, 7.464], [2.085, 2.503, 12.134], [6.704, 9.218, 7.494], [0.143, 6.854, 8.681], [7.781, 6.803, 12.102], [3.265, 4.152, 5.26], [8.193, 6.123, 5.751], [9.105, 8.671, 5.224], [1.274, 2.273, 10.762], [4.059, 3.34, 10.588], [9.197, 0.295, 9.504], [5.356, 2.45, 10.81], [9.963, 10.041, 5.537], [0.976, 9.902, 5.017], [5.645, 8.907, 6.309], [2.952, 1.328, 8.209], [5.399, 0.79, 10.826], [5.97, 8.663, 14.9], [6.361, 6.205, 11.575], [3.775, 7.826, 10.835], [9.655, 0.273, 11.077], [5.47, 3.803, 13.479], [9.694, 5.793, 9.42], [2.338, 2.895, 5.788], [8.491, 10.42, 12.075], [3.61, 6.664, 9.725], [6.633, 5.415, 10.163], [3.351, 7.867, 7.384], [0.69, 3.065, 5.656], [9.98, 10.101, 7.159], [4.397, 5.188, 5.898], [4.975, 10.272, 9.636], [6.002, 9.222, 8.972], [5.767, 5.229, 12.734], [5.934, 4.643, 5.695], [2.359, 10.478, 5.632], [3.961, 5.355, 7.467], [3.424, 9.337, 5.21], [2.252, 0.192, 7.265], [2.692, 1.472, 5.038], [4.458, 0.77, 8.473], [8.807, 7.499, 6.357], [10.143, 7.243, 7.22], [4.354, 6.725, 5.284], [0.475, 8.002, 9.755], [8.637, 3.614, 9.994], [6.332, 2.845, 9.572], [9.003, 0.622, 7.94], [7.481, 0.161, 7.511], [2.366, 7.854, 11.69], [4.077, 5.009, 23.554], [5.226, 3.258, 23.979], [2.308, 10.191, 18.568], [10.446, 1.506, 19.923], [2.368, 7.058, 18.65], [5.507, 1.621, 19.8], [10.476, 3.268, 23.983], [3.513, 8.62, 19.18], [6.06, 6.811, 20.356], [6.128, 10.182, 17.679], [2.784, 3.266, 23.93], [6.619, 3.393, 20.348], [5.547, 5.01, 22.165], [3.487, 5.505, 19.043], [2.837, 9.795, 16.64], [5.546, 8.511, 22.162], [10.473, 10.267, 23.978], [8.13, 10.044, 17.424], [8.031, 10.265, 23.928], [8.073, 8.515, 21.971], [5.548, 1.513, 22.16], [3.784, 1.042, 18.886], [2.782, 10.263, 23.925], [1.077, 3.561, 14.924], [6.158, 5.018, 18.237], [2.826, 1.518, 21.97], [9.019, 5.614, 18.866], [2.824, 8.517, 21.966], [4.171, 3.192, 20.082], [5.224, 10.262, 23.975], [5.221, 6.76, 23.977], [5.886, 2.674, 12.362], [4.845, 9.509, 16.297], [1.412, 10.268, 22.452], [7.816, 3.987, 18.497], [8.075, 5.014, 21.973], [10.472, 6.764, 23.979], [8.223, 3.51, 16.635], [8.03, 6.768, 23.928], [7.886, 0.819, 15.797], [6.665, 3.262, 22.453], [2.7, 3.002, 18.745], [1.415, 3.268, 22.454], [7.834, 8.494, 18.868], [9.339, 3.136, 19.617], [8.076, 1.517, 21.972], [6.149, 10.282, 20.337], [8.034, 3.265, 23.93], [5.195, 5.006, 19.925], [4.074, 8.511, 23.551], [9.325, 8.514, 23.556], [0.088, 4.85, 19.723], [6.661, 6.761, 22.454], [9.328, 5.014, 23.557], [2.78, 6.766, 23.921], [4.08, 1.511, 23.554], [2.178, 6.839, 16.657], [6.472, 2.113, 16.192], [6.663, 10.263, 22.453], [0.296, 8.517, 22.166], [6.572, 2.173, 18.184], [0.932, 6.735, 20.167], [8.873, 8.605, 16.34], [9.279, 0.186, 18.946], [9.328, 1.517, 23.557], [5.864, 8.496, 19.272], [0.298, 1.52, 22.166], [2.825, 5.012, 21.968], [1.41, 6.766, 22.45], [5.329, 7.811, 17.438], [5.078, 0.883, 15.427], [0.296, 5.016, 22.164], [2.502, 1.902, 14.354], [0.854, 8.63, 18.207], [1.019, 10.226, 20.34], [2.84, 4.622, 11.864], [7.172, 6.978, 16.03], [9.812, 8.544, 19.896], [3.481, 3.214, 16.962], [9.306, 3.586, 14.578], [2.375, 4.746, 16.087], [1.251, 1.505, 18.374], [0.763, 8.469, 15.881], [6.364, 3.552, 14.768], [1.253, 4.567, 18.123], [9.18, 5.952, 14.264], [6.715, 10.417, 13.414], [1.266, 3.179, 20.368], [3.881, 3.83, 13.898]]}, "structure_after_r2SCAN": {"cell_angstrom": [10.5, 10.5, 29.0], "elements": "O O O O O Si Si Si Si O Si Si O O O O O O O O Si Si O O Si Si O O O O Si O O Si Si O O Si O O Si Si Si Si O Si O O O O O O Si Si O O O Si O O O O O Si O O O O O Si O O Hf O Hf Hf Hf Hf O O O O O O O O O O O Hf O O O O O O O O O O O O O O Hf Hf Hf O O O O O Hf Hf Hf O O O O O Hf Hf Hf Hf Hf Hf O Hf O Hf Hf O O O O O Hf Hf O O Hf O O O Pb O O Pb Pb Sm O Pb Sm O Pb O O O Pb O O", "tags": "01101001111001001110010101100011110000111111101110000111000000000011100122111121112121122122212112121221121221212121121212212222112211112122211211111111111111111", "positions_angstrom": [[1.5, 6.109, 8.352], [10.354, 1.752, 11.239], [0.666, 9.908, 11.344], [9.453, 1.032, 5.025], [10.43, 7.555, 12.316], [4.208, 8.184, 6.03], [9.647, 2.476, 5.82], [9.316, 6.42, 12.657], [0.898, 8.326, 11.283], [3.844, 9.363, 10.275], [7.288, 4.157, 9.305], [3.072, 6.487, 8.219], [7.533, 4.379, 7.722], [9.86, 5.056, 11.9], [8.498, 3.562, 5.407], [2.8, 2.696, 7.344], [2.069, 1.477, 9.577], [0.879, 3.795, 10.173], [5.282, 7.46, 11.454], [9.347, 2.106, 7.383], [7.524, 4.675, 6.135], [9.937, 4.53, 10.372], [7.769, 8.031, 7.464], [2.125, 2.511, 12.132], [6.704, 9.218, 7.494], [0.155, 6.87, 8.679], [7.875, 6.871, 11.995], [3.265, 4.152, 5.26], [8.193, 6.123, 5.751], [9.105, 8.671, 5.224], [1.302, 2.286, 10.768], [4.099, 3.308, 10.578], [9.235, 0.311, 9.493], [5.426, 2.464, 10.767], [9.963, 10.041, 5.537], [0.976, 9.902, 5.017], [5.645, 8.907, 6.309], [2.952, 1.328, 8.209], [5.478, 0.805, 10.798], [6.249, 8.815, 14.727], [6.446, 6.288, 11.503], [3.832, 7.849, 10.81], [9.766, 0.255, 11.043], [5.673, 3.878, 13.383], [9.703, 5.809, 9.404], [2.338, 2.895, 5.788], [8.669, 10.252, 12.04], [3.644, 6.685, 9.706], [6.669, 5.467, 10.1], [3.351, 7.867, 7.384], [0.69, 3.065, 5.656], [9.98, 10.101, 7.159], [4.397, 5.188, 5.898], [4.997, 10.288, 9.634], [6.007, 9.22, 8.968], [5.856, 5.318, 12.654], [5.934, 4.643, 5.695], [2.359, 10.478, 5.632], [3.961, 5.355, 7.467], [3.424, 9.337, 5.21], [2.252, 0.192, 7.265], [2.692, 1.472, 5.038], [4.458, 0.77, 8.473], [8.807, 7.499, 6.357], [10.143, 7.243, 7.22], [4.354, 6.725, 5.284], [0.526, 8.021, 9.729], [8.654, 3.644, 10.021], [6.362, 2.864, 9.507], [9.003, 0.622, 7.94], [7.481, 0.161, 7.511], [2.436, 7.855, 11.681], [4.574, 5.215, 23.373], [5.724, 3.464, 23.798], [2.699, 10.413, 18.425], [10.862, 1.697, 19.766], [2.83, 7.282, 18.445], [5.912, 1.828, 19.676], [10.974, 3.474, 23.802], [3.924, 8.87, 19.035], [6.482, 7.025, 20.185], [6.453, 10.34, 17.515], [3.282, 3.472, 23.748], [7.06, 3.607, 20.179], [6.045, 5.215, 21.984], [3.958, 5.743, 18.815], [3.163, 10.027, 16.465], [6.044, 8.717, 21.981], [10.971, 10.473, 23.796], [8.472, 10.288, 17.29], [8.529, 10.471, 23.747], [8.571, 8.721, 21.79], [6.045, 1.718, 21.979], [4.195, 1.241, 18.747], [3.28, 10.468, 23.744], [1.372, 3.692, 14.849], [6.604, 5.214, 18.081], [3.324, 1.724, 21.789], [9.485, 5.82, 18.695], [3.322, 8.722, 21.784], [4.596, 3.418, 19.886], [5.722, 10.467, 23.794], [5.719, 6.965, 23.796], [6.061, 2.758, 12.256], [5.165, 9.659, 16.143], [1.91, 10.473, 22.271], [8.253, 4.177, 18.361], [8.573, 5.219, 21.792], [10.97, 6.97, 23.798], [8.546, 3.686, 16.487], [8.528, 6.974, 23.747], [8.149, 1.029, 15.64], [7.163, 3.468, 22.272], [3.129, 3.18, 18.56], [1.913, 3.474, 22.273], [8.161, 8.685, 18.652], [9.788, 3.342, 19.46], [8.574, 1.723, 21.791], [6.595, 10.493, 20.168], [8.532, 3.471, 23.749], [5.622, 5.226, 19.761], [4.572, 8.716, 23.37], [9.822, 8.72, 23.375], [0.564, 5.038, 19.541], [7.159, 6.967, 22.272], [9.826, 5.22, 23.376], [3.278, 6.972, 23.74], [4.578, 1.717, 23.372], [2.582, 7.077, 16.466], [6.734, 2.304, 16.096], [7.161, 10.469, 22.272], [0.794, 8.722, 21.985], [7.02, 2.308, 18.077], [1.429, 6.905, 19.978], [9.267, 8.882, 16.214], [9.684, 0.389, 18.785], [9.826, 1.722, 23.376], [6.203, 8.719, 19.123], [0.796, 1.726, 21.985], [3.323, 5.217, 21.787], [1.908, 6.971, 22.269], [5.623, 7.984, 17.3], [5.354, 1.065, 15.318], [0.794, 5.221, 21.983], [2.746, 1.951, 14.412], [1.293, 8.833, 18.034], [1.472, 10.45, 20.169], [2.908, 4.6, 11.868], [7.571, 7.172, 16.01], [10.183, 8.662, 19.708], [3.952, 3.347, 16.779], [9.584, 3.682, 14.472], [2.849, 4.953, 15.835], [1.645, 1.712, 18.19], [1.154, 8.72, 15.737], [6.631, 3.702, 14.634], [1.712, 4.74, 17.946], [9.251, 6.039, 14.201], [6.939, 10.585, 13.364], [1.722, 3.369, 20.192], [4.094, 3.853, 13.825]]}, "notes_on_the_results": {"known_limit": "Where our DFT code holds a lanthanide's 4f shell in the core, it uses pslibrary's PAW files with an added f projector. That projector was set by agreement with VASP, so a repeat in VASP isn't wholly independent. "}, "run_times": ["melt and quench of 2 cells with the learned potential PET-MAD, 64 runs (161 atoms): 2,015 to 6,331 s each on 4 vCPUs (AMD EPYC, Intel Xeon).", "r²SCAN relaxation in our DFT code, 127 runs (161 atoms): 126 to 974 s each on 16 vCPUs (AMD EPYC, Intel Xeon).", "HSE06 single point in our DFT code, 4 runs (161 atoms): 677 to 1,255 s each on 16 vCPUs (AMD EPYC, Intel Xeon)."]}